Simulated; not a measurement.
{"formula": "NaBF4", "space_group": "Cmcm", "property": "relaxed structure and ground state", "method": {"name": "PBE", "program": "dft", "in_general": "The crystal is relaxed with density functional theory in a plane-wave PAW code, using PBE, a GGA functional, with spin. DFT starts from a learned potential's guess (PET-MAD or PET-OMat) where that lies near the starting structure, and from the starting structure too where the guess goes far. A few collinear magnetic orders are tried wherever a moment survives, and the relaxation keeps the starting symmetry unless such an order lowers it. All this is at 0 K, for perfectly ordered crystals, without zero-point energy, spin–orbit coupling, a Hubbard U or long-range dispersion forces."}, "structure": {"cell": {"a": 6.973, "b": 6.346, "c": 6.953}, "sites": [["Na", "4c", 0, 0.1553, 0.25], ["B", "4c", 0, 0.6616, 0.25], ["F", "8f", 0, 0.2069, 0.5853], ["F", "8g", 0.1647, 0.5322, 0.25]], "relaxed_in": "PBE", "starting_structure": "a measured one from the Crystallography Open Database", "before_relaxation": {"space_group": "Cmcm", "cell": {"a": 6.837, "b": 6.262, "c": 6.792}, "sites": [["Na", "4c", 0, 0.1552, 0.25], ["B", "4c", 0, 0.6608, 0.25], ["F", "8f", 0, 0.208, 0.5846], ["F", "8g", 0.1644, 0.5312, 0.25]]}}, "values": {"volume_Å3_per_atom": 12.82, "density_g_per_cm3": 2.37, "formation_energy_eV_per_atom": -2.95, "band_gap_eV": 7.77, "least_direct_gap_eV": 7.99, "magnetic_order": "none"}, "measured": ["Measured at an unlisted temperature: a = 6.837 Å, b = 6.262 Å and c = 6.792 Å (Brunton, Acta Crystallographica B, 1968; COD 9007507). The relaxed volume is 5.8% larger. In the measured cell, the relaxed fractional coordinates put every atom within 0.01 Å of its measured place."], "notes_on_the_results": {"notes": ["Relaxed NaBF₄: space group Cmcm, 12 atoms in the primitive cell, 12.82 Å³ per atom, 2.37 g/cm³", "Neighbours: Na has 8 F at 2.35 to 2.65 Å. B has 4 F (2 at 1.41 and 2 at 1.42 Å). F1 has 1 B at 1.42 Å and 2 Na at 2.35 and 2.57 Å. F2 has 1 B at 1.41 Å and 2 Na at 2.47 and 2.65 Å. The shortest Na–Na distance is 4.00 Å.", "Formation energy: −2.950 eV per atom, from bcc Na (space group Im-3m), α-rhombohedral B (space group R-3m) and F₂ molecules.", "Magnetism: no moments survive from a start with parallel spins.", "Band gap (PBE): 7.77 eV, indirect, from the zone-boundary point k = (1, 0, 0) to Γ. The least direct gap is 7.99 eV, at Γ. Here k is in the reciprocal axes of the conventional cell."]}, "run_times": {"this_calculation": ["PBE single point, 2 runs (12 atoms): 6 s (72 k-points, spin-polarised) and 8 s (256 k-points) on 4 vCPUs.", "PBE relaxation (12 atoms, 72 k-points, 7 steps): 6 s on 4 vCPUs (AMD EPYC).", "PBE single point with band energies, 2 runs (12 atoms, 72 k-points): 5 s (bands at 91 k-points) and 5 s (bands at 8 k-points) on 4 vCPUs.", "Together these used 2.0 vCPU-minutes."]}}